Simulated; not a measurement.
{"formula": "Ca3GeN", "space_group": "Pm-3m", "property": "a calculation that gave no result", "of": {"calculation": "magnetocrystalline anisotropy", "settings": {"functional": "r2SCAN", "self-consistent": false}}, "method": {"name": "magnetocrystalline anisotropy, for the crystal as relaxed in r²SCAN", "program": "dft"}, "caution": "The crystal's structure or ground state is in some doubt; see the notes after the results.", "structure": {"cell": {"a": 4.792}, "sites": [["Ca", "3c", 0, 0.5, 0.5], ["Ge", "1a", 0, 0, 0], ["N", "1b", 0.5, 0.5, 0.5]], "relaxed_in": "r²SCAN", "starting_structure": "a measured one from the Crystallography Open Database"}, "ground_state": {"method": "r²SCAN", "program": "dft", "energy_above_hull_meV_per_atom": 0, "magnetic_order": "ferromagnetic", "kind_of_order_is_decided_in_this_method": false}, "notes_on_the_results": {"notes": ["No orbital moments are given, since the spins' response to spin–orbit coupling could not be solved. By its cubic symmetry the crystal has no anisotropy of second order.", "The remaining notes are on the crystal's structure and ground state.", "The magnetic order is undecided, since the lowest states are too close to rank with confidence. DFT often gives a metal weak moments that the real one lacks, so this one's may not be real."]}, "run_times": {"this_calculation": ["r²SCAN single point with force-theorem magnetic anisotropy, stopped by an error (5 atoms, 500 k-points, spin-polarised): 6 s on 16 vCPUs (AMD EPYC)."]}}